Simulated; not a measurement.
{"formula": "BaMgTe2O7", "space_group": "Ama2", "property": "point defect", "of": {"defect": "Cl on O's site", "site": ["O", "8c", 0.0061, 0.3444, 0.8089]}, "method": {"name": "r²SCAN supercell at one k-point, searched from several starting structures in PBEsol, corrected for its size, and set against HSE06's band edges", "program": "VASP 6.6.1, with our DFT code for the band edges and the permittivity, and pydefect 0.10.1 for the correction"}, "notes": ["The remaining notes are on the crystal's structure and ground state.", "The gap in r²SCAN is typically 20 to 30% too narrow, by our tests."], "caution": "Some of these results are doubtful; see the notes after them.", "structure": {"cell": {"a": 5.579, "b": 15.279, "c": 7.324}, "sites": [["Ba", "4b", 0.25, 0.2088, 0], ["Mg", "4b", 0.25, 0.1175, 0.4856], ["Te", "4b", 0.25, 0.4221, 0.7383], ["Te", "4b", 0.25, 0.4263, 0.2553], ["O", "4a", 0, 0, 0.125], ["O", "4b", 0.25, 0.364, 0.4975], ["O", "4b", 0.25, 0.4857, 0.9641], ["O", "8c", 0.0057, 0.1439, 0.6879], ["O", "8c", 0.0061, 0.3444, 0.8089]], "relaxed_in": "r²SCAN", "starting_structure": "a measured one from the Crystallography Open Database"}, "values": {"host_band_gap_eV": 3.81, "stable_charges": [1, -1], "transition_levels": [{"charges": "+1/-1", "above_valence_band_eV": 2.68, "below_conduction_band_eV": 1.13}], "formation_energy_with_fermi_level_at_valence_band_top_eV": {"+1": -0.1, "0": 2.85, "-1": 5.26}, "formation_energy_with_fermi_level_in_mid_gap_eV": 1.81, "growth_for_these_energies": {"favours_the_defect": "most", "chemical_potentials_from_elements_at_0_K_eV": {"Cl": -1.24, "O": -1.1}, "in_equilibrium_with": ["solid BaTe₂O₆ from the Materials Project", "solid BaCl₂ from the Materials Project", "solid Mg₂Te₃O₈ from the Materials Project"]}, "capture_of_a_carrier": {"charge_before": -1, "captures": "hole", "zero_phonon_line_eV": 2.41, "relaxation_energy_eV": 0.97, "mean_phonon_energy_meV": 47, "huang_rhys_factor": 20.6, "classical_barrier_to_nonradiative_capture_eV": 0.53, "emission_peak_if_radiative_eV": 1.43, "emission_width_at_300_K_eV": 0.59}}, "ground_state": {"method": "r²SCAN", "program": "our DFT code", "energy_above_hull_meV_per_atom": 0, "magnetic_order": "none"}, "notes_on_the_results": {"notes": ["Charges from +1 to −1 were calculated, in a supercell of 88 atoms whose images lie 10.1 Å apart. There, at one mean-value k-point, away from Γ, VASP relaxed 13 defect structures with PBEsol, and then, with r²SCAN, the best at each charge that the defect held. A relaxation stops, often at its first step in the second functional, once it is predicted to gain under 4 meV more in the first or 8 meV in the second, and that gain is counted. One that runs out of steps may have up to 50 meV left. The size correction (after Kumagai and Oba) uses a static permittivity of 9.1 to 18.9 by axis. Of three sites it is on the one that is lowest at a charge of +1, by 0.38 and 0.54 eV in PBEsol. Its other charges were started only there, and on another site its levels may differ. Of the five sites that O has, only three were calculated.", "Aligned by the mean electrostatic potential, HSE06's valence-band top lies 0.85 eV below r²SCAN's, and its conduction-band bottom 0.30 eV above r²SCAN's, whose gap is 2.66 eV with the supercell's settings. These values leave out spin–orbit coupling, which hardly changes the ground state's gap. Unless it is said below, a deep level stays put while those edges move, so its depth changes by that edge's shift.", "The level (+1/−1) takes more than one electron at once (negative U), and there the charge 0 lies 0.27 eV higher.", "At a charge of +1, it has 1 Mg at 2.38 Å, 1 Te at 2.48 Å and 2 O at 2.83 to 2.88 Å, where O had 1 Te at 1.88 Å, 1 Mg at 2.01 Å and 2 O at 2.67 to 2.86 Å, and lies 0.4 Å off the site. At a charge of −1, it has 1 Mg at 2.34 Å, 1 O at 2.74 Å, 1 Te at 2.75 Å and 1 Ba at 2.84 Å, where O had 1 Te at 1.88 Å, 1 Mg at 2.01 Å, 1 Ba at 2.85 Å and 1 O at 2.86 Å, and lies 0.8 Å off the site.", "At a charge of −1 the defect can capture a hole from the valence-band top, which frees 2.41 eV. The atoms then move, by 3.4 amu^½ Å in mass-weighted distance, and give 0.97 eV to phonons, so the emission peaks at 1.43 eV. Of that relaxation, 0.28 eV is the correction for the cell's size, mostly for the ions' polarisation beyond it. The motion and its forces are only those within the cell. By the forces that set off that motion, the phonons' mean energy is 47 meV, and so the Huang–Rhys factor is 21. That makes the band 0.51 eV wide at half its height in the cold, and 0.59 eV at 300 K. The two states' parabolas cross 0.53 eV up, which is the classical barrier to capture without light. Any error in HSE06's gap passes into these energies. This capture is at the level (0/−1), 2.41 eV above the valence-band top and 1.41 eV below the conduction-band bottom. That isn't among the levels above, since the state at a charge of 0 misses being stable by 0.27 eV where it comes nearest. In that state, with one unpaired electron and 69% of the atoms' spin on one Te and three O, it has 1 Mg at 2.35 Å, 1 Te at 2.63 Å and 1 O at 2.77 Å, where O had 1 Te at 1.88 Å, 1 Mg at 2.01 Å and 1 O at 2.86 Å, and lies 0.6 Å off the site. Stiff modes rule the phonons' mean energy, so the Huang–Rhys factor is a lower bound. The hole is taken from its band's edge, though by this method it first traps itself in this crystal, by 0.63 eV, which would lower the zero-phonon line by as much. In our tests in GaN, this method's emission peaks were 0.15 to 0.9 eV too low.", "Cl₂ and O₂ are taken as no richer than at 1000 K and 1 bar, and all else is at 0 K. With the Fermi level less than 0.10 eV above the valence-band top its energy is below zero, so it would form until it had pushed the Fermi level back.", "Only the nearest neighbours are listed, so longer bonds may be left out. HSE06 often makes so wide a gap too narrow, by a few tenths of an eV or, in the widest, by over 2 eV, so levels may lie further from one edge or both than is given, and one just inside the true gap may be missed. The edges' error also passes into the formation energies of charged states, and of those with a shallow or localised carrier."], "on_the_method": {"known_error": "Twenty donors' levels were 0.15 eV from measured ones on average, but the seven deeper than 0.1 eV were 0.4 off and the worst 1.4; formation energies were 0.5 eV off for Schottky and Frenkel pairs, nearly all in halides, and a like calculation of neutral oxygen vacancies was 0.8 eV off."}}, "run_times": {"this_property": ["Our DFT code, r²SCAN single point (22 atoms, 36 k-points): 17 s on 4 vCPUs (AMD EPYC).", "Our DFT code, HSE06 single point with band energies (22 atoms, 36 k-points, bands at 1 k-point): 2.0 min on 16 vCPUs (AMD EPYC).", "Our DFT code, r²SCAN single point with band energies (22 atoms, 64 k-points, bands at 4 k-points): 23 s on 4 vCPUs (AMD EPYC).", "Our DFT code, r²SCAN DFPT Γ-point phonons, permittivity and Born charges with their ground state (22 atoms, 48 k-points, further k-points of its own for the field's response): 2.4 min on 16 vCPUs (AMD EPYC).", "pydefect, finite-size charge corrections, 13 runs: 2 to 4 s each on 4 vCPUs (AMD EPYC), summing to 31 s.", "Its runs, timed or not, include those on the perfect crystal, and any on an element, but not those behind its hull of competing phases."]}}